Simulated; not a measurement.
{"formula": "La2CuRuO6", "space_group": "P-1", "property": "magnetic ordering temperature, exchange couplings and magnons", "method": {"name": "r²SCAN+U (U = 3 eV on Cu) fit to collinear orders' energies, with a classical Monte Carlo", "program": "The DFT code and UppASD 6.0.2", "known_error": "Our tests had too few crystals with such spins to give its error."}, "notes": ["The couplings are from the energies of collinear orders, with the relaxed crystal held. 24 runs were made, in cells of up to 40 atoms. The k-meshes have 36 to 75 points.", "Without a U, this fit gave KCuF₃ five times its measured temperature, so with spins on Cu its temperatures may be far too high.", "The Curie–Weiss temperature is much rougher than an ordering temperature, and can have the wrong sign where couplings compete.", "A coupling's neighbours are the number of such pairs that an atom of its first site has, on average.", "With a U the couplings and magnons may still be too strong. Classical spins order too low, which can hide that in the temperature.", "The remaining notes are on the crystal's structure and ground state.", "r²SCAN+U can choose the wrong magnetic order, or give one to a crystal that really has none.", "Where Cu is beyond divalent, the gap and the moments can be false: r²SCAN with a U gave both to LaCuO₃, whose films are paramagnetic metals (Wang et al., arXiv:2504.07369, 2025)."], "caution": "Some of these results are doubtful; see the notes after them.", "values": {"neel_temperature_K": 62, "mean_field_temperature_K": 170, "curie_weiss_temperature_K": 51, "model_keeps_the_order": true, "magnon_bandwidth_meV": 110, "fastest_magnon_speed_km_per_s": 15, "mean_spins_with_what_they_induce_μB": {"Cu": 1.0, "Ru": 2.0}, "chief_couplings": [{"pair": "Cu–Ru", "distance_Å": 3.86, "neighbours": 2, "spins": "parallel", "J_meV": 16.3}, {"pair": "Cu–Ru", "distance_Å": 3.86, "neighbours": 2, "spins": "opposed", "J_meV": -4.2}, {"pair": "Ru–Ru", "distance_Å": 5.4, "neighbours": 2, "spins": "opposed", "J_meV": -4.3}, {"pair": "Cu–Cu", "distance_Å": 5.53, "neighbours": 2, "spins": "opposed", "J_meV": 1.8}]}, "structure": {"cell": {"a": 5.396, "b": 5.53, "c": 5.633, "alpha": 119.3, "beta": 116.95, "gamma": 90.16}, "sites": [["La", "2i", 0.2485, 0.7403, 0.5009], ["Cu", "1a", 0, 0, 0], ["Ru", "1e", 0.5, 0.5, 0], ["O", "2i", 0.1786, 0.6809, 0.8906], ["O", "2i", 0.2669, 0.1769, 0.5336], ["O", "2i", 0.3212, 0.2922, 0.1065]], "relaxed_in": "r²SCAN+U (U = 3 eV on Cu)", "starting_structure": "a calculated one from the Alexandria database"}, "ground_state": {"method": "r²SCAN+U", "program": "dft", "energy_above_hull_meV_per_atom": 34, "magnetic_order": "antiferromagnetic"}, "notes_on_the_results": {"notes": ["They are fitted to E = −Σ J e·e over pairs of unit vectors, so a positive J favours parallel spins. There are 7 couplings, out to 5.5 Å, which take in those of longer bonds. Of the couplings, 3 are too small to tell from none, and taken as none. The fit misses the energies by 1.4 meV per spin, where those energies span 42 meV per spin. So large a misfit could hide weak couplings that matter, so the results are rough.", "All of one atom's couplings add up to: Cu +37.3, Ru +49.5 meV. In such a sum each counts as positive where it favours this order. In the model, parallel spins lie 11 meV per spin above this order, with the structure held.", "In the model this order is stable against every small turn, so no spiral, canting or other order lies lower.", "In one direction its order has next to no stiffness, since its layers or chains are hardly coupled or since couplings cancel, and a lone layer or chain of such spins never quite orders. So the Monte Carlo's figure is only an estimate: the temperature at which the order spreads across the finite sample that was simulated, or across one of its layers. Whether and where the real crystal orders would depend on its anisotropy and on quantum fluctuations, which are left out.", "The magnons are from linear spin-wave theory without anisotropy. The long waves' speed in the slowest direction couldn't be settled.", "With the same couplings, quantum spins that all had one S would have mean-field and Curie–Weiss temperatures (S + 1)/S times as large as these classical ones. But the model's moments differ in size, and if the real spins do too, no such factor holds.", "The remaining notes are on the crystal's structure and ground state.", "The crystal's relaxation began in space group C2/m with 10 atoms in the primitive cell, and didn't keep that symmetry.", "Against the structure on which the magnetic orders were first compared, the lowest one's relaxation strains the crystal by up to 1.9% and shifts atoms by up to 0.12 Å.", "The crystal has moments on Ru, which has no U, and in our tests on such compounds the gap in r²SCAN+U was typically a third of HSE06's.", "The ground state leaves out spin–orbit coupling, which is strong on Ru, and can change or remove the moments, and with them the order and any gap."]}, "run_times": {"this_property": ["r²SCAN+U single point, 24 runs (spin-polarised): from 15 s (20 atoms, 75 k-points) to 77 s (40 atoms, 45 k-points) on 16 vCPUs (AMD EPYC), summing to 14 min.", "UppASD, classical Heisenberg Monte Carlo temperature scan with the model's ground state and spin waves (4 spins and 12 couplings per cell, supercells of some thousands of spins): 29 s on 16 vCPUs (AMD EPYC).", "Together these used 3.7 vCPU-hours."]}}